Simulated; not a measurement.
{"formula": "Na2PdS2", "space_group": "Cmc2_1", "property": "lattice thermal conductivity", "of": {"temperature_K": 600}, "method": {"name": "the phonons' Boltzmann equation with three-phonon, four-phonon and isotope scattering, and wave-like tunnelling between branches, on forces from r²SCAN", "program": "The DFT code, phono3py 4.13 and FourPhonon 1.3, with our own scripts for the force constants", "known_error": "In our tests near 300 K, some in PBEsol, crystals that were too anharmonic for this method or had imaginary modes came out at 0.3 to 4 times the measured value."}, "notes": ["The crystal is taken as perfectly ordered, and any mixing of its elements on one kind of site, as in a solid solution, would usually lower the conductivity, and greatly if their masses differ widely.", "An element's sites are numbered in the order in which the structure lists them.", "Wavevectors q are in the reciprocal axes of the conventional cell.", "The remaining notes are on the crystal's structure and ground state.", "The gap in r²SCAN is typically 20 to 30% too narrow, by our tests."], "caution": "Some of these results are doubtful; see the notes after them.", "structure": {"cell": {"a": 3.552, "b": 10.323, "c": 10.87}, "sites": [["Na", "4a", 0, 0.068, 0], ["Na", "4a", 0, 0.3268, 0.2103], ["Pd", "4a", 0, 0.366, 0.8742], ["S", "4a", 0, 0.046, 0.2574], ["S", "4a", 0, 0.2202, 0.4932]], "relaxed_in": "r²SCAN", "starting_structure": "a calculated one from the Materials Project"}, "values": {"conductivity_W_per_m_K": null}, "ground_state": {"method": "r²SCAN", "program": "dft", "energy_above_hull_meV_per_atom": 0, "magnetic_order": "none"}, "notes_on_the_results": {"notes": ["The conductivity isn't settled, since in displacements as large as thermal motion's at 600 K the cubic forces are 30.9% of the harmonic ones, and we trust force constants of the lattice at rest only up to 30%. The fitted force constants give no imaginary phonon.", "Its phonons' widths are on average 8.3% of their frequencies, where we trust this perturbation theory only up to 8%. Without four-phonon scattering, whose calculated rates are unsure once they are so high, the mean width would be 5.4%. The solution itself came to 1.26 W/(m K), as a mean over directions. That and the figures below may be far off, and count as no values. In our tests, crystals that were too anharmonic mostly came out at 0.4 to 0.9 times their measured conductivities, but CuI at 4 times. The force constants were fitted to the forces in 142 randomly displaced supercells, with Born charges found by perturbation theory with r²SCAN.", "By direction, the solution came to 2.53 W/(m K) along a, 0.63 along b and 0.61 along c.", "The heat capacity is 2.04 MJ/(m³ K). In displacements as large as classical thermal motion's, the cubic forces are 31% of the harmonic ones. The strongest bonds set that figure, which says little of a loosely held atom. Over all the modes, most of which carry little heat, the phonons' widths are on average 8.3% of their frequencies, and would be 5.4% without four-phonon scattering. Four-phonon collisions make 24% of the scattering of those that carry the heat.", "Half of the heat is carried by phonons below 66 cm⁻¹, and nine tenths below 135, in a spectrum that reaches 347. Half is carried by free paths of over 4.2 nm, in modes that hold 2.4% of the heat capacity. Half is carried by phonons that are faster than 2.4 km/s, and half by those that live longer than 1.7 ps. These medians follow whichever modes still carry the heat, so more scattering can raise them. Those figures are of the mean over directions. In the worst one, half of the heat is carried by modes that hold 0.33% of the heat capacity, and the carriers' velocities have a median component that way of 1.6 km/s, and their lifetimes a median of 3.0 ps. In the best, those are 2.6%, 2.2 km/s and 1.3 ps.", "By frequency, in steps of 20 cm⁻¹ from zero, the shares of the heat are 7, 24, 13, 21, 14, 6, 5, 2 and 2%, with 5% above 180. By branch, counted from the lowest at each wavevector, the first 6 carry 14, 22, 21, 12, 9 and 5%, and the other 24 together 18%.", "These are the 8 modes with the largest shares of the heat on this mesh of 850 wavevectors, each with its number of equivalent wavevectors, its frequency, speed and lifetime, and their joint share: branch 3 at q = (1/17, 0, 0), ×2, 33 cm⁻¹, 5.8 km/s, 16 ps, 4.4%; branch 2 at q = (1/17, 1/5, 1/5), ×8, 30 cm⁻¹, 2.9 km/s, 9.9 ps, 2.5%; branch 3 at q = (1/17, 1/5, 0), ×4, 38 cm⁻¹, 4.9 km/s, 4.3 ps, 1.7%; branch 2 at q = (0, 1/5, 0), ×2, 16 cm⁻¹, 2.3 km/s, 29 ps, 1.6%; branch 2 at q = (0, 0, 1/5), ×2, 15 cm⁻¹, 2.4 km/s, 28 ps, 1.6%; branch 3 at q = (1/17, 0, 1/5), ×4, 36 cm⁻¹, 5.1 km/s, 4.0 ps, 1.6%; branch 5 at q = (2/17, 1/5, 1/5), ×8, 69 cm⁻¹, 4.7 km/s, 2.6 ps, 1.4%; branch 3 at q = (0, 1/5, 0), ×2, 25 cm⁻¹, 3.8 km/s, 8.1 ps, 1.2%. The modes nearest Γ also stand for the longer waves that the mesh misses, so their shares, and those of the lowest frequencies, depend on the mesh. The four-phonon rates are sampled at random, so the lifetime and share of a mode that is scattered mostly that way can be far off.", "It would be 38% higher without four-phonon scattering, the same with one isotope of each element, and 3% lower by relaxation times, which treat every collision as resisting the flow. Tunnelling between modes gives 21% of it, or 0.26 W/(m K), which is left out of the shares of the heat above. Our own correction for the longest sound waves, which phono3py's mesh samples poorly, gives 7% of the conductivity. In grains of 100 nm, whose walls scatter every phonon, it is 1.16 W/(m K), or 92% as much. That includes 0.26 W/(m K) of tunnelling, which was calculated again with the walls' scattering added to the modes' widths. Of the heat in those grains, tunnelling aside, half is carried below 69 cm⁻¹ and nine tenths below 141, and the lowest three branches carry 53%. With tunnelling, the conductivity within such a grain is 2.35 W/(m K) along a, 0.56 along b and 0.56 along c. Tunnelling isn't calculated again for the mean values without four-phonon scattering and with one isotope of each element, but is held at 0.26 W/(m K).", "By the fitted force constants, the lowest optical mode at Γ is 35 cm⁻¹, moving the atoms mostly along a, with 54% of its kinetic energy on Pd, 31% on S (16% on S1 and 15% on S2) and 15% on Na (12% on Na1); and the lowest mode of the waves that double the cell, at q = (0, 0, 1/2), is 24 cm⁻¹, moving the atoms mostly along a, with 51% of its kinetic energy on Pd, 30% on S (15% on S1 and 15% on S2) and 19% on Na (11% on Na1). Under 40 cm⁻¹ the fit can be off by tens of cm⁻¹, and can hide a weak instability. A mode can be low because its atoms are heavy, so these shares needn't show which atom is held most loosely.", "At 600 K its phonons are strongly damped. Heat then also shifts their frequencies, which is left out, and can change the value by a third or more.", "A separate calculation of its harmonic spectrum, by frozen waves, found no imaginary mode at its own wavevectors.", "The remaining notes are on the crystal's structure and ground state.", "An estimate puts this formula's other structure higher. It rests on a stored DFT result in the DFT code's r²SCAN+rVV10, shifted by a fit to the scale of the DFT code's r²SCAN. Only the shift depends on a structure that a learned potential relaxed."]}, "run_times": {"this_property": ["Drawing of randomly displaced supercells: 1 s on 4 vCPUs (AMD EPYC).", "r²SCAN single point, 120 runs: from 7 s (50 atoms, 6 k-points) to 27 s (50 atoms, 30 k-points) on 16 vCPUs, summing to 22 min.", "r²SCAN single point, 26 runs (30 atoms): from 14 s to 20 s (both of those: 12 k-points) on 4 vCPUs (AMD EPYC), summing to 7.6 min.", "r²SCAN DFPT permittivity and Born charges with their ground state (10 atoms, 80 k-points, further k-points of its own for the field's response): 28 s on 16 vCPUs (AMD EPYC).", "phono3py and FourPhonon, phonon Boltzmann transport with three-phonon scattering and randomly sampled four-phonon processes, after a fit of force constants to given forces (10 atoms, 850 three-phonon q-points): 3.2 min on 16 vCPUs (AMD EPYC).", "Together these used 7.2 vCPU-hours."]}}